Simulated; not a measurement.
{"series": "Monolayers of CuInP₂S₆'s type, with Cu, X and S", "what_changes": "the element X", "about": "These values are gathered from the members' own records, and the series may have further members that aren't given here. A pair of members is compared in the methods that have both. The methods disagree on it if two put it in opposite orders, each by more than any stated margin, and it's otherwise too close to tell if one is within that margin. Signs are counted likewise. A percentage is null where the mean size is within the margin. Agreement between methods doesn't show that they're right.", "quantities": [{"quantity": "the size of the polarisation, in pC/m", "methods_and_checks": ["Plane-wave PAW DFT in VASP, for free-standing layers with static nuclei, each in its method's own structure. Any values in HSE06 or the RPA are instead single points on the r²SCAN+rVV10 structures. Each layer's type of structure is assumed, and it may never have been made in that form. The cell is hexagonal, with 10 atoms. The polar shift is the height of the mobile ion (Cu or Ag) over the middle of the chalcogens' two planes. The barrier is the top of the path over the polar form, with that form's lattice held. Polarisations, energies and gaps weren't checked against measurements. r²SCAN+rVV10's polar displacements are 21% off those measured in bulk crystals."], "members": [{"member": "CuAlP₂S₆", "note": "In r²SCAN+rVV10, r²SCAN, PBEsol and LDA another form lies lower.", "r²SCAN+rVV10": 5.67, "r²SCAN": 5.87, "PBEsol": 5.29, "LDA": 5.22, "HSE06": 5.86}, {"member": "CuBiP₂S₆", "note": "In r²SCAN and LDA another form lies lower.", "r²SCAN+rVV10": 2.49, "r²SCAN": 2.49, "PBEsol": 2.42, "LDA": 2.37, "HSE06": 2.51}, {"member": "CuGaP₂S₆", "note": "In r²SCAN+rVV10, r²SCAN, PBEsol and LDA another form lies lower.", "r²SCAN+rVV10": 4.18, "r²SCAN": 4.27, "PBEsol": 3.89, "LDA": 3.85, "HSE06": 4.24}, {"member": "CuInP₂S₆", "note": "In r²SCAN+rVV10, r²SCAN, PBEsol and LDA another form lies lower.", "r²SCAN+rVV10": 4.29, "r²SCAN": 4.47, "PBEsol": 3.68, "LDA": 3.52, "HSE06": 4.38}, {"member": "CuLaP₂S₆", "note": "In r²SCAN+rVV10, r²SCAN, PBEsol and LDA another form lies lower.", "r²SCAN+rVV10": 0.36, "r²SCAN": 0.19, "PBEsol": 1.18, "LDA": 1.86, "HSE06": 0.41}, {"member": "CuSbP₂S₆", "note": "In r²SCAN+rVV10, PBEsol and LDA another form lies lower.", "r²SCAN+rVV10": 2.1, "r²SCAN": 1.93, "PBEsol": 2.38, "LDA": 2.52, "HSE06": 2.05}, {"member": "CuYP₂S₆", "note": "In r²SCAN+rVV10, r²SCAN, PBEsol and LDA another form lies lower.", "r²SCAN+rVV10": 4.3, "r²SCAN": 4.7, "PBEsol": 3.44, "LDA": 2.93, "HSE06": 4.5}], "agreement": {"margin": 0.1, "all methods": {"on_each_member's_sign": {"agree": 7, "disagree": 0}, "on_each_pair's_order": {"agree": 17, "disagree": 4}}, "r²SCAN against r²SCAN+rVV10": {"on_each_member's_sign": {"agree": 7, "disagree": 0}, "on_each_pair's_order": {"agree": 20, "disagree": 0, "too_close_to_tell": 1}, "mean_difference": 0.0757, "mean_absolute_difference_as_percent_of_the_mean_size": 5.2, "mean_absolute_difference_in_changes_between_members_as_percent_of_their_mean_size": 11.9}, "PBEsol against r²SCAN+rVV10": {"on_each_member's_sign": {"agree": 7, "disagree": 0}, "on_each_pair's_order": {"agree": 17, "disagree": 2, "too_close_to_tell": 2}, "mean_difference": -0.159, "mean_absolute_difference_as_percent_of_the_mean_size": 14.2, "mean_absolute_difference_in_changes_between_members_as_percent_of_their_mean_size": 32.2}, "LDA against r²SCAN+rVV10": {"on_each_member's_sign": {"agree": 7, "disagree": 0}, "on_each_pair's_order": {"agree": 17, "disagree": 3, "too_close_to_tell": 1}, "mean_difference": -0.16, "mean_absolute_difference_as_percent_of_the_mean_size": 21.2, "mean_absolute_difference_in_changes_between_members_as_percent_of_their_mean_size": 51.2}, "HSE06 against r²SCAN+rVV10": {"on_each_member's_sign": {"agree": 7, "disagree": 0}, "on_each_pair's_order": {"agree": 20, "disagree": 0, "too_close_to_tell": 1}, "mean_difference": 0.08, "mean_absolute_difference_as_percent_of_the_mean_size": 2.8, "mean_absolute_difference_in_changes_between_members_as_percent_of_their_mean_size": 5.1}}}, {"quantity": "the barrier to uniform reversal with the lattice held, in meV per cell", "methods_and_checks": ["Plane-wave PAW DFT in VASP, for free-standing layers with static nuclei, each in its method's own structure. Any values in HSE06 or the RPA are instead single points on the r²SCAN+rVV10 structures. Each layer's type of structure is assumed, and it may never have been made in that form. The cell is hexagonal, with 10 atoms. The polar shift is the height of the mobile ion (Cu or Ag) over the middle of the chalcogens' two planes. The barrier is the top of the path over the polar form, with that form's lattice held. Polarisations, energies and gaps weren't checked against measurements. r²SCAN+rVV10's polar displacements are 21% off those measured in bulk crystals."], "members": [{"member": "CuAlP₂S₆", "note": "In r²SCAN+rVV10, r²SCAN, PBEsol and LDA another form lies lower.", "r²SCAN+rVV10": 166.35, "r²SCAN": 213.83, "PBEsol": 135.27, "LDA": 121.73, "HSE06": 146.66}, {"member": "CuBiP₂S₆", "note": "In r²SCAN and LDA another form lies lower.", "r²SCAN+rVV10": 186.65, "r²SCAN": 213.0, "PBEsol": 162.61, "LDA": 162.97, "HSE06": 199.52}, {"member": "CuGaP₂S₆", "note": "In r²SCAN+rVV10, r²SCAN, PBEsol and LDA another form lies lower.", "r²SCAN+rVV10": 217.36, "r²SCAN": 272.52, "PBEsol": 188.37, "LDA": 165.51, "HSE06": 210.92}, {"member": "CuInP₂S₆", "note": "In r²SCAN+rVV10, r²SCAN, PBEsol and LDA another form lies lower.", "r²SCAN+rVV10": 245.99, "r²SCAN": 286.32, "PBEsol": 217.45, "LDA": 214.43, "HSE06": 243.3}, {"member": "CuLaP₂S₆", "note": "In r²SCAN+rVV10, r²SCAN, PBEsol and LDA another form lies lower.", "r²SCAN+rVV10": 229.06, "r²SCAN": 246.26, "PBEsol": 214.4, "LDA": 238.37, "HSE06": 269.02}, {"member": "CuSbP₂S₆", "note": "In r²SCAN+rVV10, PBEsol and LDA another form lies lower.", "r²SCAN+rVV10": 176.77, "r²SCAN": 207.67, "PBEsol": 143.19, "LDA": 141.08, "HSE06": 193.23}, {"member": "CuYP₂S₆", "note": "In r²SCAN+rVV10, r²SCAN, PBEsol and LDA another form lies lower.", "r²SCAN+rVV10": 134.56, "r²SCAN": 168.33, "PBEsol": 107.92, "LDA": 109.69, "HSE06": 145.72}], "agreement": {"margin": 0.5, "all methods": {"on_each_member's_sign": {"agree": 7, "disagree": 0}, "on_each_pair's_order": {"agree": 17, "disagree": 4}}, "r²SCAN against r²SCAN+rVV10": {"on_each_member's_sign": {"agree": 7, "disagree": 0}, "on_each_pair's_order": {"agree": 18, "disagree": 3}, "mean_difference": 35.9, "mean_absolute_difference_as_percent_of_the_mean_size": 18.5, "mean_absolute_difference_in_changes_between_members_as_percent_of_their_mean_size": 33.1}, "PBEsol against r²SCAN+rVV10": {"on_each_member's_sign": {"agree": 7, "disagree": 0}, "on_each_pair's_order": {"agree": 21, "disagree": 0}, "mean_difference": -26.8, "mean_absolute_difference_as_percent_of_the_mean_size": 13.8, "mean_absolute_difference_in_changes_between_members_as_percent_of_their_mean_size": 14.6}, "LDA against r²SCAN+rVV10": {"on_each_member's_sign": {"agree": 7, "disagree": 0}, "on_each_pair's_order": {"agree": 20, "disagree": 1}, "mean_difference": -29.0, "mean_absolute_difference_as_percent_of_the_mean_size": 16.3, "mean_absolute_difference_in_changes_between_members_as_percent_of_their_mean_size": 47.2}, "HSE06 against r²SCAN+rVV10": {"on_each_member's_sign": {"agree": 7, "disagree": 0}, "on_each_pair's_order": {"agree": 20, "disagree": 1}, "mean_difference": 7.38, "mean_absolute_difference_as_percent_of_the_mean_size": 8.1, "mean_absolute_difference_in_changes_between_members_as_percent_of_their_mean_size": 48.0}}}, {"quantity": "the energy with no polar shift over the polar form's, on that form's lattice, in meV per cell", "methods_and_checks": ["Plane-wave PAW DFT in VASP, for free-standing layers with static nuclei, each in its method's own structure. Any values in HSE06 or the RPA are instead single points on the r²SCAN+rVV10 structures. Each layer's type of structure is assumed, and it may never have been made in that form. The cell is hexagonal, with 10 atoms. The polar shift is the height of the mobile ion (Cu or Ag) over the middle of the chalcogens' two planes. The barrier is the top of the path over the polar form, with that form's lattice held. Polarisations, energies and gaps weren't checked against measurements. r²SCAN+rVV10's polar displacements are 21% off those measured in bulk crystals."], "members": [{"member": "CuAlP₂S₆", "note": "In r²SCAN+rVV10, r²SCAN, PBEsol and LDA another form lies lower.", "r²SCAN+rVV10": 169.1, "r²SCAN": 220.62, "PBEsol": 139.04, "LDA": 121.73, "HSE06": 143.46}, {"member": "CuBiP₂S₆", "note": "In r²SCAN and LDA another form lies lower.", "r²SCAN+rVV10": 249.23, "r²SCAN": 301.33, "PBEsol": 207.43, "LDA": 198.11, "HSE06": 229.77}, {"member": "CuGaP₂S₆", "note": "In r²SCAN+rVV10, r²SCAN, PBEsol and LDA another form lies lower.", "r²SCAN+rVV10": 217.36, "r²SCAN": 275.34, "PBEsol": 188.37, "LDA": 165.51, "HSE06": 210.92}, {"member": "CuInP₂S₆", "note": "In r²SCAN+rVV10, r²SCAN, PBEsol and LDA another form lies lower.", "r²SCAN+rVV10": 255.25, "r²SCAN": 307.36, "PBEsol": 227.6, "LDA": 214.43, "HSE06": 235.96}, {"member": "CuLaP₂S₆", "note": "In r²SCAN+rVV10, r²SCAN, PBEsol and LDA another form lies lower.", "r²SCAN+rVV10": 264.46, "r²SCAN": 290.37, "PBEsol": 250.55, "LDA": 273.67, "HSE06": 270.34}, {"member": "CuSbP₂S₆", "note": "In r²SCAN+rVV10, PBEsol and LDA another form lies lower.", "r²SCAN+rVV10": 248.19, "r²SCAN": 308.2, "PBEsol": 194.4, "LDA": 179.56, "HSE06": 236.7}, {"member": "CuYP₂S₆", "note": "In r²SCAN+rVV10, r²SCAN, PBEsol and LDA another form lies lower.", "r²SCAN+rVV10": 179.18, "r²SCAN": 228.29, "PBEsol": 144.36, "LDA": 134.68, "HSE06": 167.0}], "agreement": {"margin": 0.5, "all methods": {"on_each_member's_sign": {"agree": 7, "disagree": 0}, "on_each_pair's_order": {"agree": 16, "disagree": 5}}, "r²SCAN against r²SCAN+rVV10": {"on_each_member's_sign": {"agree": 7, "disagree": 0}, "on_each_pair's_order": {"agree": 16, "disagree": 5}, "mean_difference": 49.8, "mean_absolute_difference_as_percent_of_the_mean_size": 22.0, "mean_absolute_difference_in_changes_between_members_as_percent_of_their_mean_size": 25.7}, "PBEsol against r²SCAN+rVV10": {"on_each_member's_sign": {"agree": 7, "disagree": 0}, "on_each_pair's_order": {"agree": 21, "disagree": 0}, "mean_difference": -33.0, "mean_absolute_difference_as_percent_of_the_mean_size": 14.6, "mean_absolute_difference_in_changes_between_members_as_percent_of_their_mean_size": 32.7}, "LDA against r²SCAN+rVV10": {"on_each_member's_sign": {"agree": 7, "disagree": 0}, "on_each_pair's_order": {"agree": 21, "disagree": 0}, "mean_difference": -42.2, "mean_absolute_difference_as_percent_of_the_mean_size": 19.8, "mean_absolute_difference_in_changes_between_members_as_percent_of_their_mean_size": 55.8}, "HSE06 against r²SCAN+rVV10": {"on_each_member's_sign": {"agree": 7, "disagree": 0}, "on_each_pair's_order": {"agree": 19, "disagree": 2}, "mean_difference": -12.7, "mean_absolute_difference_as_percent_of_the_mean_size": 6.3, "mean_absolute_difference_in_changes_between_members_as_percent_of_their_mean_size": 27.3}}}, {"quantity": "the polar shift, in Å", "methods_and_checks": ["Plane-wave PAW DFT in VASP, for free-standing layers with static nuclei, each in its method's own structure. Any values in HSE06 or the RPA are instead single points on the r²SCAN+rVV10 structures. Each layer's type of structure is assumed, and it may never have been made in that form. The cell is hexagonal, with 10 atoms. The polar shift is the height of the mobile ion (Cu or Ag) over the middle of the chalcogens' two planes. The barrier is the top of the path over the polar form, with that form's lattice held. Polarisations, energies and gaps weren't checked against measurements. r²SCAN+rVV10's polar displacements are 21% off those measured in bulk crystals."], "members": [{"member": "CuAlP₂S₆", "note": "In r²SCAN+rVV10, r²SCAN, PBEsol and LDA another form lies lower.", "r²SCAN+rVV10": 1.255, "r²SCAN": 1.299, "PBEsol": 1.249, "LDA": 1.249}, {"member": "CuBiP₂S₆", "note": "In r²SCAN and LDA another form lies lower.", "r²SCAN+rVV10": 1.355, "r²SCAN": 1.386, "PBEsol": 1.349, "LDA": 1.35}, {"member": "CuGaP₂S₆", "note": "In r²SCAN+rVV10, r²SCAN, PBEsol and LDA another form lies lower.", "r²SCAN+rVV10": 1.323, "r²SCAN": 1.36, "PBEsol": 1.329, "LDA": 1.321}, {"member": "CuInP₂S₆", "note": "In r²SCAN+rVV10, r²SCAN, PBEsol and LDA another form lies lower.", "r²SCAN+rVV10": 1.361, "r²SCAN": 1.394, "PBEsol": 1.371, "LDA": 1.37}, {"member": "CuLaP₂S₆", "note": "In r²SCAN+rVV10, r²SCAN, PBEsol and LDA another form lies lower.", "r²SCAN+rVV10": 1.309, "r²SCAN": 1.332, "PBEsol": 1.277, "LDA": 1.279}, {"member": "CuSbP₂S₆", "note": "In r²SCAN+rVV10, PBEsol and LDA another form lies lower.", "r²SCAN+rVV10": 1.357, "r²SCAN": 1.393, "PBEsol": 1.345, "LDA": 1.342}, {"member": "CuYP₂S₆", "note": "In r²SCAN+rVV10, r²SCAN, PBEsol and LDA another form lies lower.", "r²SCAN+rVV10": 1.26, "r²SCAN": 1.306, "PBEsol": 1.24, "LDA": 1.238}], "agreement": {"margin": 0.01, "all methods": {"on_each_member's_sign": {"agree": 7, "disagree": 0}, "on_each_pair's_order": {"agree": 17, "disagree": 0, "too_close_to_tell": 4}}, "r²SCAN against r²SCAN+rVV10": {"on_each_member's_sign": {"agree": 7, "disagree": 0}, "on_each_pair's_order": {"agree": 17, "disagree": 0, "too_close_to_tell": 4}, "mean_difference": 0.0357, "mean_absolute_difference_as_percent_of_the_mean_size": 2.7, "mean_absolute_difference_in_changes_between_members_as_percent_of_their_mean_size": 17.7}, "PBEsol against r²SCAN+rVV10": {"on_each_member's_sign": {"agree": 7, "disagree": 0}, "on_each_pair's_order": {"agree": 17, "disagree": 0, "too_close_to_tell": 4}, "mean_difference": -0.00857, "mean_absolute_difference_as_percent_of_the_mean_size": 1.0, "mean_absolute_difference_in_changes_between_members_as_percent_of_their_mean_size": 33.0}, "LDA against r²SCAN+rVV10": {"on_each_member's_sign": {"agree": 7, "disagree": 0}, "on_each_pair's_order": {"agree": 17, "disagree": 0, "too_close_to_tell": 4}, "mean_difference": -0.0101, "mean_absolute_difference_as_percent_of_the_mean_size": 1.0, "mean_absolute_difference_in_changes_between_members_as_percent_of_their_mean_size": 29.9}}}, {"quantity": "the gap, in eV", "methods_and_checks": ["Plane-wave PAW DFT in VASP, for free-standing layers with static nuclei, each in its method's own structure. Any values in HSE06 or the RPA are instead single points on the r²SCAN+rVV10 structures. Each layer's type of structure is assumed, and it may never have been made in that form. The cell is hexagonal, with 10 atoms. The polar shift is the height of the mobile ion (Cu or Ag) over the middle of the chalcogens' two planes. The barrier is the top of the path over the polar form, with that form's lattice held. Polarisations, energies and gaps weren't checked against measurements. r²SCAN+rVV10's polar displacements are 21% off those measured in bulk crystals."], "members": [{"member": "CuAlP₂S₆", "note": "In r²SCAN+rVV10, r²SCAN, PBEsol and LDA another form lies lower.", "r²SCAN+rVV10": 2.65, "r²SCAN": 2.614, "PBEsol": 2.214, "PBEsol with spin–orbit coupling": 2.21, "LDA": 2.283, "HSE06": 3.375}, {"member": "CuBiP₂S₆", "note": "In r²SCAN and LDA another form lies lower.", "r²SCAN+rVV10": 2.337, "r²SCAN": 2.348, "PBEsol": 2.042, "LDA": 2.013, "HSE06": 2.93}, {"member": "CuGaP₂S₆", "note": "In r²SCAN+rVV10, r²SCAN, PBEsol and LDA another form lies lower.", "r²SCAN+rVV10": 1.879, "r²SCAN": 1.849, "PBEsol": 1.589, "PBEsol with spin–orbit coupling": 1.578, "LDA": 1.626, "HSE06": 2.655}, {"member": "CuInP₂S₆", "note": "In r²SCAN+rVV10, r²SCAN, PBEsol and LDA another form lies lower.", "r²SCAN+rVV10": 2.083, "r²SCAN": 2.055, "PBEsol": 1.72, "PBEsol with spin–orbit coupling": 1.7, "LDA": 1.749, "HSE06": 2.843}, {"member": "CuLaP₂S₆", "note": "In r²SCAN+rVV10, r²SCAN, PBEsol and LDA another form lies lower.", "r²SCAN+rVV10": 2.258, "r²SCAN": 2.272, "PBEsol": 1.964, "PBEsol with spin–orbit coupling": 1.93, "LDA": 1.968, "HSE06": 3.083}, {"member": "CuSbP₂S₆", "note": "In r²SCAN+rVV10, PBEsol and LDA another form lies lower.", "r²SCAN+rVV10": 1.974, "r²SCAN": 1.996, "PBEsol": 1.717, "PBEsol with spin–orbit coupling": 1.6, "LDA": 1.678, "HSE06": 2.51}, {"member": "CuYP₂S₆", "note": "In r²SCAN+rVV10, r²SCAN, PBEsol and LDA another form lies lower.", "r²SCAN+rVV10": 2.261, "r²SCAN": 2.325, "PBEsol": 1.875, "PBEsol with spin–orbit coupling": 1.847, "LDA": 1.808, "HSE06": 3.157}], "agreement": {"margin": 0.02, "all methods": {"on_each_member's_sign": {"agree": 7, "disagree": 0}, "on_each_pair's_order": {"agree": 16, "disagree": 4, "too_close_to_tell": 1}}, "r²SCAN against r²SCAN+rVV10": {"on_each_member's_sign": {"agree": 7, "disagree": 0}, "on_each_pair's_order": {"agree": 20, "disagree": 0, "too_close_to_tell": 1}, "mean_difference": 0.00243, "mean_absolute_difference_as_percent_of_the_mean_size": 1.3, "mean_absolute_difference_in_changes_between_members_as_percent_of_their_mean_size": 13.9}, "PBEsol against r²SCAN+rVV10": {"on_each_member's_sign": {"agree": 7, "disagree": 0}, "on_each_pair's_order": {"agree": 19, "disagree": 0, "too_close_to_tell": 2}, "mean_difference": -0.332, "mean_absolute_difference_as_percent_of_the_mean_size": 15.0, "mean_absolute_difference_in_changes_between_members_as_percent_of_their_mean_size": 24.8}, "LDA against r²SCAN+rVV10": {"on_each_member's_sign": {"agree": 7, "disagree": 0}, "on_each_pair's_order": {"agree": 20, "disagree": 0, "too_close_to_tell": 1}, "mean_difference": -0.331, "mean_absolute_difference_as_percent_of_the_mean_size": 15.0, "mean_absolute_difference_in_changes_between_members_as_percent_of_their_mean_size": 24.6}, "HSE06 against r²SCAN+rVV10": {"on_each_member's_sign": {"agree": 7, "disagree": 0}, "on_each_pair's_order": {"agree": 17, "disagree": 3, "too_close_to_tell": 1}, "mean_difference": 0.73, "mean_absolute_difference_as_percent_of_the_mean_size": 33.1, "mean_absolute_difference_in_changes_between_members_as_percent_of_their_mean_size": 49.6}, "PBEsol with spin–orbit coupling against r²SCAN+rVV10": {"on_each_member's_sign": {"agree": 6, "disagree": 0}, "on_each_pair's_order": {"agree": 14, "disagree": 0, "too_close_to_tell": 1}, "mean_difference": -0.373, "mean_absolute_difference_as_percent_of_the_mean_size": 17.1, "mean_absolute_difference_in_changes_between_members_as_percent_of_their_mean_size": 19.7}}}]}